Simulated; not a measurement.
{"formula": "Cs3Li2CeCl9", "space_group": "P-3m1", "property": "refractive index and optical absorption", "method": {"name": "r²SCAN+rVV10 by independent particles, moved to HSE06's gap, without excitons, local fields, phonons or spin–orbit coupling", "program": "dft", "known_error": "In our tests on 54 crystals with direct gaps over 1.2 eV, it missed the refractive index measured below the gap by 3% on average, while Abbe numbers were about a quarter too high, and absorption near the edge was often only half the measured."}, "notes": ["The onsets share the error of HSE06's gap. In our three tests on gaps that end in an empty f level, HSE06 without spin–orbit coupling lay 0 to 1.1 eV above the measured optical gap."], "caution": "Some of these results are doubtful; see the notes after them.", "values": {"refractive_index_at_long_wavelengths": 1.77, "electronic_permittivity": 3.12, "refractive_index_at_589_nm": 1.84, "refractive_index_at_589_nm_by_polarisation": {"across c": 1.82, "along c": 1.86}, "birefringence_at_long_wavelengths": 0.019, "birefringence_at_589_nm": 0.039, "abbe_number": null, "onset_of_direct_absorption_at_1_per_μm_eV": 2.51, "onset_above_band_gap_eV": 0.24, "onset_of_direct_absorption_at_10_per_μm_eV": 3.24, "direct_absorption_at_589_nm_per_μm": 0, "efficiency_of_an_ideal_solar_cell_0.5_μm_thick_by_direct_absorption_percent": 9.6}, "structure": {"cell": {"a": 7.344, "c": 9.141}, "sites": [["Cs", "1a", 0, 0, 0], ["Cs", "2d", "1/3", "2/3", 0.3069], ["Li", "2d", "1/3", "2/3", 0.8927], ["Ce", "1b", 0, 0, 0.5], ["Cl", "3e", 0.5, 0, 0], ["Cl", "6i", 0.1687, 0.8313, 0.6638]], "relaxed_in": "r²SCAN+rVV10", "starting_structure": "a calculated one from the Alexandria database"}, "ground_state": {"method": "r²SCAN+rVV10", "program": "dft", "energy_above_hull_meV_per_atom": 11, "magnetic_order": "none"}, "notes_on_the_results": {"notes": ["Every transition is moved up by 1.33 eV, which makes the least direct gap 2.27 eV, as in HSE06. That is also its band gap.", "The transition across r²SCAN+rVV10's least direct gap, at A, is forbidden or nearly so: its Kane energy 2|p|²/m is under 0.01 eV. No transition at that point up to 3.0 eV higher has a mean Kane energy of 1 eV.", "The polarisations' onsets lie close together: their spread, from where one reaches 1 per μm to where all do, is 0.03 eV.", "Up to 9 eV, the mean ε₂, smoothed by 0.1 eV, has 6 peaks, of which the lowest in energy and the most prominent are 1.1 at 3.3 eV, 1.1 at 3.9 eV, 1.2 at 5.6 eV and 2.4 at 8.0 eV.", "The mean index rises by 0.0840 from 656 to 486 nm, for an Abbe number of 10.0, which doesn't count, since the crystal absorbs at or near those wavelengths.", "Sunlight (AM1.5G) offers 9.5 mA/cm² above the band gap of 2.27 eV, of which a film 500 nm thick on a mirror, with no reflection at its front, absorbs 5.3. With only the radiative loss of a perfect absorber with that gap, a film's efficiency would be 9.6%. That is as uncertain as the absorption near the edge.", "The shift exceeds the gap that it corrects, so the strength of the absorption near the edge is uncertain. r²SCAN+rVV10 misplaces the f levels of Ce, so the transitions from or to them are unreliable.", "Spin–orbit coupling, which is left out, narrows the band gap by 0.09 eV, and may move the onsets by as much.", "The remaining notes are on the crystal's structure and ground state.", "At its size, the gap in r²SCAN+rVV10 is typically 20 to 40% too narrow, by our tests, and can be under half the real one."]}, "run_times": {"this_property": ["HSE06 single point with band energies (15 atoms, 36 k-points, bands at 3 k-points): 2.2 min on 16 vCPUs (Intel Xeon).", "r²SCAN+rVV10 single point with independent-particle optics (15 atoms, 100 k-points, 142 bands, k·p interpolation between the k-points): 88 s on 4 vCPUs (Intel Xeon).", "r²SCAN+rVV10 single point with independent-particle optics (15 atoms, 100 k-points, 1 k-point for the optics, 36 empty bands): 63 s on 4 vCPUs (Intel Xeon).", "Together these used 46 vCPU-minutes."]}}